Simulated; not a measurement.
{"formula": "BiSb3Te6", "space_group": "Cm", "property": "a calculation that gave no result", "of": {"calculation": "a switching path"}, "method": {"name": "a switching path, for the crystal as relaxed in r²SCAN+rVV10", "program": "The DFT code for the ground state"}, "notes": ["The remaining notes are on the crystal's structure and ground state.", "The ground state's two gaps alone don't show whether spin–orbit coupling has inverted the bands.", "Without spin–orbit coupling, the gap in r²SCAN+rVV10 of a compound of Pb, Bi or Po can be far wider than the real one, as it is in PbTe and Bi₂Te₃.", "With spin–orbit coupling a gap in r²SCAN+rVV10 is usually too narrow, unless the bands are inverted, so it needn't be nearer the real one than the gap without."], "structure": {"cell": {"a": 20.88, "b": 4.313, "c": 7.473, "beta": 96.87}, "sites": [["Bi", "2a", 0, 0, 0], ["Sb", "2a", 0.1931, 0, 0.3981], ["Sb", "2a", 0.4961, 0, 0.5022], ["Sb", "2a", 0.6881, 0, 0.8981], ["Te", "2a", 0.095, 0, 0.6962], ["Te", "2a", 0.2715, 0, 0.0896], ["Te", "2a", 0.4147, 0, 0.7988], ["Te", "2a", 0.5965, 0, 0.2028], ["Te", "2a", 0.7718, 0, 0.5937], ["Te", "2a", 0.9153, 0, 0.3132]], "relaxed_in": "r²SCAN+rVV10", "starting_structure": "a calculated one from the Alexandria database"}, "ground_state": {"method": "r²SCAN+rVV10", "program": "dft", "energy_above_hull_meV_per_atom": 0, "magnetic_order": "none"}, "notes_on_the_results": {"notes": ["The polarisation would be the change from a reference, a non-polar structure halfway to the reversed crystal, and each one that DFT was given couldn't be relaxed, or changed too far as it relaxed. The search found only far references, which take a large shear, or a shift of over 1.2 Å for some atom or 0.56 Å as a root mean square. A real crystal may well not switch by so long a route. Of six far references that were found, DFT was given only the nearest two."]}, "run_times": {"this_calculation": ["The learned potential PET-OMat, screening of polarisation-switching paths (10 atoms, 6 paths): 22 s on 4 vCPUs (AMD EPYC).", "r²SCAN+rVV10 relaxation, 5 runs (10 atoms): from 22 s (120 k-points, 6 steps) to 54 s (72 k-points, 17 steps) on 16 vCPUs (AMD EPYC), summing to 3.3 min.", "r²SCAN+rVV10 single point (10 atoms, 300 k-points): 27 s on 16 vCPUs (AMD EPYC).", "Together these used 62 vCPU-minutes."]}}